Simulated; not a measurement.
{"formula": "PtTe", "space_group": "R-3m", "property": "optical response and colour of a metal", "method": {"name": "r²SCAN+rVV10", "program": "dft", "known_error": "In our tests on 21 metals, its reflectance near 633 nm missed the measured one by 4 percentage points in the median, but by 19 to 28 in copper, TiN and AuAl₂, and in an earlier test by 38 in VN."}, "notes": ["The spectrum is that of independent particles, without local fields or spin–orbit coupling. The free electrons' damping isn't calculated, but taken as 0.1 eV. The transitions between bands are smeared by 0.1 eV, and their lifetimes, which would smooth peaks and dips, are left out.", "A reflectance is a flat surface's at normal incidence, and the colour is that of its mirror reflection in daylight. They and ε are means over polarisations. The film is free-standing and has that mean ε, and the sunlight is AM1.5G. The sphere is far smaller than the wavelength, and a value for a range is a mean over photon energy.", "Local fields would change ε most for light polarised perpendicular to its layers.", "The lowest plasmon is taken as the first energy at which ε₁ rises through zero with an ε₂ under 2, or under 5 if that zero is sharp. The strongest peak of energy loss can lie far higher. Over 8 eV ε₁ often grazes zero, so the plasmon can be many eV wide, and another zero could have counted. Its energy hasn't been tested against measurement.", "The remaining notes are on the crystal's structure and ground state.", "A crystal with this formula and space group has been made, but this one began from another, predicted structure, and needn't have the same arrangement of atoms."], "structure": {"cell": {"a": 3.93, "c": 21.781}, "sites": [["Pt", "6c", 0, 0, 0.2008], ["Te", "6c", 0, 0, 0.4075]], "relaxed_in": "r²SCAN+rVV10", "starting_structure": "a calculated one from the Alexandria database"}, "values": {"unscreened_plasma_energy_of_free_electrons_eV": 4.73, "least_unscreened_plasma_energy_over_polarisations_eV": 3.03, "polarisation_of_plasmon_and_onset": "across c", "lowest_plasmon_eV": 16.63, "interband_onset_eV": null, "reflectance_percent": {"450 nm": 57, "550 nm": 57, "633 nm": 55, "650 nm": 54}, "permittivity_at_633_nm": {"ε1": 1.6, "ε2": 25}, "interband_ε2": {"0.5 eV": 25, "0.75 eV": 18, "1 eV": 16, "1.25 eV": 21, "1.5 eV": 21, "2 eV": 24, "3 eV": 9.6, "5 eV": 7.8}, "colour_CIELAB": {"L*": 80, "a*": -2, "b*": 0, "C*": 2}, "sunlight_absorbed_by_an_opaque_piece_percent": 44, "daylight_through_a_10_nm_film_percent": 21, "width_of_hyperbolic_range_eV": 0.0, "absorption_of_a_small_sphere_in_water_um2_per_um3": {"400 to 700 nm": 16, "700 to 1350 nm": 5.7}, "mean_interband_ε2_from_800_to_2500_nm": 19}, "ground_state": {"method": "r²SCAN+rVV10", "program": "dft", "energy_above_hull_meV_per_atom": 41, "magnetic_order": "none"}, "notes_on_the_results": {"notes": ["The free electrons' plasma energy is 4.73 eV (5.4 across c and 3.0 along c). The plasmon is given for light polarised across c, where the crystal conducts best. That polarisation's ε₁ first rises through zero at 1.03 eV, but with an ε₂ of 21 that is too damped to count as a plasmon. The lowest zero that is sharp, or has little loss, is the plasmon at 16.63 eV.", "Up to 8 eV, the mean ε₂ of the transitions between bands has local peaks of 24 at 1.9 eV and 11 at 4.1 eV. For light polarised across c, the ε₂ of the transitions between bands is already over 1 at 0.3 eV, the lowest energy that is looked at, so no onset is given. A clear window, in which it stays under 1 just above the plasmon, is looked for only where the plasmon lies under 5 eV.", "At 633 nm, by axis, ε is −1.2 + 30i across c and 7.3 + 14i along c. Depending on the polarisation, it reflects 61% across c and 43% along c, a contrast of 18 points.", "Between 0.5 and 5 eV, a small sphere of it in water absorbs with its most prominent peak at 3.24 eV, where its cross-section for each volume is 45 μm² per μm³ and ε is −2.2 + 6.3i for the polarisation that absorbs most. By 5 eV that cross-section has risen further, to 61. The sphere's plasmon needs ε₁ near −3.5 and a small ε₂.", "From 5.52 eV to 7.98 eV, ε₁ is negative for one polarisation and positive for another, and that is the widest of several such stretches. But to count as hyperbolic it has to be larger in size than ε₂ in both, and no such range is 0.05 eV wide. Within that stretch it comes nearest at 7.31 eV, where ε is −1.0 + 3.1i across c and 1.3 + 4.2i along c.", "The remaining notes are on the crystal's structure and ground state.", "The crystal lies 41 meV per atom above another structure of this formula, a measured one (COD 8104022) in space group R-3m too but with its atoms arranged differently."]}, "run_times": {"this_property": ["r²SCAN+rVV10 single point with independent-particle optics (4 atoms, 722 k-points, 38 empty bands): 24 min on 4 vCPUs (AMD EPYC)."]}}